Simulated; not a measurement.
{"formula": "AlTaO4", "space_group": "C2/m", "property": "infrared spectrum", "method": {"name": "r²SCAN, from the harmonic vibrations at Γ and the Born charges", "program": "dft", "known_error": "In our tests of r²SCAN on 200 measured infrared and Raman lines of 41 crystals, half of the frequencies were within 1.6% and nine in ten within 7%, soft ones worst, but no intensity was compared with a measurement."}, "notes": ["By symmetry, the optical modes are 12Ag + 6Bg, seen in Raman spectra alone; and 5Au + 10Bu, seen in infrared spectra alone.", "The lines are at their harmonic, transverse frequencies. Stability away from Γ wasn't calculated. Only some are described one by one, mostly the strongest. Intensities are areas, averaged over directions and for a mole of the formula as it's written. A relative one has the largest as 100, and is null where symmetry forbids the line. Brackets give the direction of the field that is absorbed. Only the main shares of the kinetic energy are given. A line with no motion named may still stretch bonds.", "The values leave out spin–orbit coupling.", "The remaining notes are on the crystal's structure and ground state.", "A real form can lie above another if it is made at high pressure or temperature. DFT can also misrank two forms, as r²SCAN puts rutile above anatase, and hcp Co above bcc.", "In a wide-gap oxide of Ti, V, Nb, Ta, Mo or W, the gap in r²SCAN is typically 0 to 15% below the measured edge of absorption, by our tests."], "structure": {"cell": {"a": 12.13, "b": 3.778, "c": 6.457, "beta": 107.69}, "sites": [["Al", "4i", 0.201, 0, 0.3208], ["Ta", "4i", 0.1057, 0, 0.7335], ["O", "4i", 0.0576, 0, 0.3646], ["O", "4i", 0.1414, 0, 0.0261], ["O", "4i", 0.2623, 0, 0.642], ["O", "4i", 0.3585, 0, 0.2975]], "relaxed_in": "r²SCAN", "starting_structure": "a measured one from the Crystallography Open Database"}, "values": {"infrared_active_lines": 15, "strongest_line_cm-1": 493, "its_intensity_km_per_mol": 1259, "total_intensity_km_per_mol": 6534, "highest_polar_longitudinal_frequency_cm-1": 1054, "lines": [{"frequency_cm-1": 97, "symmetry": "Bg", "relative_intensity": null, "raman_active": true, "kinetic_energy": "Ta 93%"}, {"frequency_cm-1": 324, "symmetry": "Au (∥ b)", "relative_intensity": 33, "raman_active": false, "kinetic_energy": "O 66%, Al 33%"}, {"frequency_cm-1": 390, "symmetry": "Bu (⊥ b)", "relative_intensity": 24, "raman_active": false, "kinetic_energy": "O 59%, Al 30%"}, {"frequency_cm-1": 469, "symmetry": "Bu (⊥ b)", "relative_intensity": 51, "raman_active": false, "kinetic_energy": "Al 53%, O 45%", "motion": "stretches Al–O"}, {"frequency_cm-1": 493, "symmetry": "Au (∥ b)", "relative_intensity": 100, "raman_active": false, "kinetic_energy": "O 84%, Al 15%", "motion": "stretches Al–O"}, {"frequency_cm-1": 503, "symmetry": "Bu (⊥ b)", "relative_intensity": 56, "raman_active": false, "kinetic_energy": "O 62%, Al 35%", "motion": "stretches Al–O"}, {"frequency_cm-1": 558, "symmetry": "Bu (⊥ b)", "relative_intensity": 41, "raman_active": false, "kinetic_energy": "O 76%, Al 23%"}, {"frequency_cm-1": 702, "symmetry": "Au (∥ b)", "relative_intensity": 53, "raman_active": false, "kinetic_energy": "O 98%", "motion": "stretches Ta–O"}, {"frequency_cm-1": 820, "symmetry": "Bu (⊥ b)", "relative_intensity": 44, "raman_active": false, "kinetic_energy": "O 97%", "motion": "stretches Ta–O"}, {"frequency_cm-1": 954, "symmetry": "Bu (⊥ b)", "relative_intensity": 53, "raman_active": false, "kinetic_energy": "O 97%", "motion": "stretches Ta–O and Al–O"}], "all_absorbing_lines_cm-1": [207, 255, 280, 313, 324, 341, 368, 390, 469, 493, 503, 558, 702, 820, 954], "their_relative_intensities": [9, 14, 0, 12, 33, 6, 22, 24, 51, 100, 56, 41, 53, 44, 53]}, "ground_state": {"method": "r²SCAN", "program": "dft", "energy_above_hull_meV_per_atom": 7, "magnetic_order": "none"}, "notes_on_the_results": {"notes": ["The Born charges, as means over directions and each element's atoms, are 3.42 for Al, 5.52 for Ta and −2.23 for O.", "The remaining notes are on the crystal's structure and ground state.", "The crystal lies 7 meV per atom above another structure of this formula, a measured one (COD 9004254) in space group Pbcn."]}, "run_times": {"this_property": ["r²SCAN DFPT Γ-point phonons, permittivity and Born charges with their ground state (12 atoms, 72 k-points, 288-point k-mesh for the field's response in a reduced basis): 4.0 min on 16 vCPUs (AMD EPYC)."]}}